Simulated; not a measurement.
{"formula": "LaMgIn2", "space_group": "P4/mmm", "property": "electric field gradients and quadrupole couplings", "method": {"name": "r²SCAN", "program": "dft", "known_error": "In our tests on 74 crystals, 83 quadrupole couplings of various elements lay typically 10% from the measured ones, and within 25% four times in five, though small ones can be far off."}, "notes": ["The gradients are for atoms at rest. Vzz is the tensor's principal value of largest size. A coupling is the size of eQVzz/h, for the isotope's tabulated quadrupole moment Q (Stone, IAEA, INDC(NDS)-0833, 2021).", "Spin–orbit coupling is left out, which can move the gradients at and beside In. In our tests it moved some heavy elements' by next to nothing, and Bi's in Bi₂Se₃ by over half."], "caution": "Some of these results are doubtful; see the notes after them.", "values": {"sites": {"La": {"Vzz_1e21_V_per_m2": -2.41, "asymmetry": 0.0, "isotope": "139La", "quadrupole_coupling_size_MHz": 12.0, "highest_NQR_line_MHz": 2.58}, "Mg": {"Vzz_1e21_V_per_m2": 0.54, "asymmetry": 0.0, "isotope": "25Mg", "quadrupole_coupling_size_MHz": 2.58, "highest_NQR_line_MHz": 0.774}, "In": {"Vzz_1e21_V_per_m2": 12.1, "asymmetry": 0.81, "Vzz_axis": "at right angles to c", "isotope": "115In", "quadrupole_coupling_size_MHz": 227, "highest_NQR_line_MHz": 35.7}}}, "structure": {"cell": {"a": 4.791, "c": 4.677}, "sites": [["La", "1a", 0, 0, 0], ["Mg", "1c", 0.5, 0.5, 0], ["In", "2e", 0, 0.5, 0.5]], "relaxed_in": "r²SCAN", "starting_structure": "a calculated one from the Alexandria database"}, "ground_state": {"method": "r²SCAN", "program": "dft", "energy_above_hull_meV_per_atom": 36, "magnetic_order": "none"}, "notes_on_the_results": {"notes": ["By Löwdin's projections, In's p orbital along the axis of Vzz holds 0.67 electrons, and the two across it 0.82 each on average. These counts move charge from anions to cations, so they compare only between sites with like neighbours, and to about 0.03 electron. In our tests an imbalance of under 0.2 electron followed the gradient poorly.", "At La and Mg, a coarser mesh of k-points may change the gradient by up to a quarter, or by 0.04 × 10²¹ V/m² where it is small.", "Where the asymmetry is near 1, Vzz's sign and axis say little."]}, "run_times": {"this_property": ["r²SCAN single point with electric field gradients (4 atoms, 9,248 k-points): 15 s on 16 vCPUs (AMD EPYC).", "r²SCAN single point with electric field gradients (4 atoms, 3,456 k-points): 20 s on 4 vCPUs (AMD EPYC).", "r²SCAN single point (4 atoms, 2,016 k-points): 20 s on 4 vCPUs (AMD EPYC).", "Together these used 6.7 vCPU-minutes."]}}